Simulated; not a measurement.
{"series": "Permittivity and gap: anatase TiO₂, as a (100) film under biaxial strain", "what_changes": "the strain", "about": "These values are gathered from the members' own records, and the series may have further members that aren't given here. A pair of members is compared in the methods that have both. The methods disagree on it if two put it in opposite orders, each by more than any stated margin, and it's otherwise too close to tell if one is within that margin. Signs are counted likewise. A percentage is null where the mean size is within the margin. Agreement between methods doesn't show that they're right.", "quantities": [{"quantity": "1000 over the static permittivity normal to the film", "methods_and_checks": ["DFT in VASP at 0 K, in small ordered cells, from structures that the learned potential PET-MAD proposed. Each functional has its own relaxations. A ferroelectric cell's permittivity is that of one frozen domain. So a dopant or strain that makes it more polar can lower it here, and yet raise it at room temperature, by bringing the Curie point nearer. No such permittivity has a check against measurements. Of the checks against measurements that bear on such cells, r²SCAN+rVV10 passed 1 and missed 3, as the members' records say."], "members": [{"member": "−3%", "note": "Its own record lists a doubt.", "r²SCAN+rVV10": 10.4, "PBEsol": 8.2, "LDA": 10.3}, {"member": "−2%", "r²SCAN+rVV10": 13.3, "PBEsol": 11.4, "LDA": 13.9}, {"member": "−1%", "r²SCAN+rVV10": 15.5, "PBEsol": 13.8, "LDA": 16.6}, {"member": "−0.5%", "r²SCAN+rVV10": 16.5, "PBEsol": 14.9, "LDA": 17.7}, {"member": "0%", "r²SCAN+rVV10": 17.4, "PBEsol": 15.9, "LDA": 18.8}, {"member": "+0.5%", "r²SCAN+rVV10": 18.1, "PBEsol": 16.8, "LDA": 19.8}, {"member": "+1%", "r²SCAN+rVV10": 18.9, "PBEsol": 17.6, "LDA": 20.7}, {"member": "+2%", "r²SCAN+rVV10": 20.4, "PBEsol": 19.3, "LDA": 22.5}, {"member": "+3%", "r²SCAN+rVV10": 21.9, "PBEsol": 20.9, "LDA": 24.2}], "agreement": {"margin": 0.4, "all methods": {"on_each_member's_sign": {"agree": 9, "disagree": 0}, "on_each_pair's_order": {"agree": 36, "disagree": 0}}, "PBEsol against r²SCAN+rVV10": {"on_each_member's_sign": {"agree": 9, "disagree": 0}, "on_each_pair's_order": {"agree": 36, "disagree": 0}, "mean_difference": -1.51, "mean_absolute_difference_as_percent_of_the_mean_size": 8.9, "mean_absolute_difference_in_changes_between_members_as_percent_of_their_mean_size": 11.0}, "LDA against r²SCAN+rVV10": {"on_each_member's_sign": {"agree": 9, "disagree": 0}, "on_each_pair's_order": {"agree": 36, "disagree": 0}, "mean_difference": 1.34, "mean_absolute_difference_as_percent_of_the_mean_size": 8.1, "mean_absolute_difference_in_changes_between_members_as_percent_of_their_mean_size": 21.1}}}, {"quantity": "1000 over the mean static permittivity", "methods_and_checks": ["DFT in VASP at 0 K, in small ordered cells, from structures that the learned potential PET-MAD proposed. Each functional has its own relaxations. A ferroelectric cell's permittivity is that of one frozen domain. So a dopant or strain that makes it more polar can lower it here, and yet raise it at room temperature, by bringing the Curie point nearer. No such permittivity has a check against measurements. Of the checks against measurements that bear on such cells, r²SCAN+rVV10 passed 1 and missed 3, as the members' records say."], "members": [{"member": "−3%", "note": "Its own record lists a doubt.", "r²SCAN+rVV10": 19.3, "PBEsol": 16.4, "LDA": 19.5}, {"member": "−2%", "r²SCAN+rVV10": 21.2, "PBEsol": 19.0, "LDA": 22.1}, {"member": "−1%", "r²SCAN+rVV10": 21.5, "PBEsol": 19.7, "LDA": 22.7}, {"member": "−0.5%", "r²SCAN+rVV10": 21.3, "PBEsol": 19.6, "LDA": 22.7}, {"member": "0%", "r²SCAN+rVV10": 21.0, "PBEsol": 19.3, "LDA": 22.4}, {"member": "+0.5%", "r²SCAN+rVV10": 20.4, "PBEsol": 18.8, "LDA": 22.0}, {"member": "+1%", "r²SCAN+rVV10": 19.8, "PBEsol": 18.1, "LDA": 21.4}, {"member": "+2%", "r²SCAN+rVV10": 18.0, "PBEsol": 16.1, "LDA": 19.6}, {"member": "+3%", "r²SCAN+rVV10": 15.3, "PBEsol": 13.0, "LDA": 16.9}], "agreement": {"margin": 0.4, "all methods": {"on_each_member's_sign": {"agree": 9, "disagree": 0}, "on_each_pair's_order": {"agree": 27, "disagree": 0, "too_close_to_tell": 9}}, "PBEsol against r²SCAN+rVV10": {"on_each_member's_sign": {"agree": 9, "disagree": 0}, "on_each_pair's_order": {"agree": 28, "disagree": 0, "too_close_to_tell": 8}, "mean_difference": -1.98, "mean_absolute_difference_as_percent_of_the_mean_size": 10.0, "mean_absolute_difference_in_changes_between_members_as_percent_of_their_mean_size": 20.7}, "LDA against r²SCAN+rVV10": {"on_each_member's_sign": {"agree": 9, "disagree": 0}, "on_each_pair's_order": {"agree": 27, "disagree": 0, "too_close_to_tell": 9}, "mean_difference": 1.28, "mean_absolute_difference_as_percent_of_the_mean_size": 6.5, "mean_absolute_difference_in_changes_between_members_as_percent_of_their_mean_size": 21.9}}}, {"quantity": "the permittivity between fields of ±1 MV/cm normal to the film", "methods_and_checks": ["DFT in VASP at 0 K, in small ordered cells, from structures that the learned potential PET-MAD proposed. Each functional has its own relaxations. Of the checks against measurements that bear on such cells, r²SCAN+rVV10 passed none and missed 1, as the members' records say."], "members": [{"member": "−3%", "note": "Its own record lists a doubt.", "r²SCAN+rVV10": 92.1, "PBEsol": 113.0, "LDA": 92.1}, {"member": "−2%", "r²SCAN+rVV10": 74.0, "PBEsol": 85.1, "LDA": 71.1}, {"member": "−1%", "r²SCAN+rVV10": 63.8, "PBEsol": 71.5, "LDA": 59.9}, {"member": "−0.5%", "r²SCAN+rVV10": 60.3, "PBEsol": 66.6, "LDA": 56.1}, {"member": "0%", "r²SCAN+rVV10": 57.4, "PBEsol": 62.8, "LDA": 53.0}, {"member": "+0.5%", "r²SCAN+rVV10": 54.8, "PBEsol": 59.4, "LDA": 50.4}, {"member": "+1%", "r²SCAN+rVV10": 52.6, "PBEsol": 56.4, "LDA": 48.1}, {"member": "+2%", "r²SCAN+rVV10": 48.7, "PBEsol": 51.6, "LDA": 44.5}, {"member": "+3%", "r²SCAN+rVV10": 45.7, "PBEsol": 47.9, "LDA": 41.4}], "agreement": {"margin": 2.8, "all methods": {"on_each_member's_sign": {"agree": 9, "disagree": 0}, "on_each_pair's_order": {"agree": 34, "disagree": 0, "too_close_to_tell": 2}}, "PBEsol against r²SCAN+rVV10": {"on_each_member's_sign": {"agree": 9, "disagree": 0}, "on_each_pair's_order": {"agree": 34, "disagree": 0, "too_close_to_tell": 2}, "mean_difference": 7.21, "mean_absolute_difference_as_percent_of_the_mean_size": 11.8, "mean_absolute_difference_in_changes_between_members_as_percent_of_their_mean_size": 37.6}, "LDA against r²SCAN+rVV10": {"on_each_member's_sign": {"agree": 9, "disagree": 0}, "on_each_pair's_order": {"agree": 34, "disagree": 0, "too_close_to_tell": 2}, "mean_difference": -3.64, "mean_absolute_difference_as_percent_of_the_mean_size": 6.0, "mean_absolute_difference_in_changes_between_members_as_percent_of_their_mean_size": 8.2}}}, {"quantity": "the gap, in eV", "methods_and_checks": ["DFT in VASP at 0 K, in small ordered cells, from structures that the learned potential PET-MAD proposed. Each functional has its own relaxations, but for the hybrids and any G₀W₀, which are on the r²SCAN+rVV10 structures. Of the checks against measurements that bear on such cells, HSE06 passed 1 and missed none, as the members' records say."], "members": [{"member": "−3%", "note": "Its own record lists a doubt.", "r²SCAN+rVV10": 2.51, "PBEsol": 2.1, "LDA": 2.06, "HSE06": 3.67, "dielectric-dependent hybrid": 3.48}, {"member": "−2%", "r²SCAN+rVV10": 2.51, "PBEsol": 2.1, "LDA": 2.06, "HSE06": 3.67, "dielectric-dependent hybrid": 3.48}, {"member": "−1%", "r²SCAN+rVV10": 2.53, "PBEsol": 2.12, "LDA": 2.08, "HSE06": 3.67, "dielectric-dependent hybrid": 3.48}, {"member": "−0.5%", "r²SCAN+rVV10": 2.54, "PBEsol": 2.13, "LDA": 2.1, "HSE06": 3.68, "dielectric-dependent hybrid": 3.49}, {"member": "0%", "r²SCAN+rVV10": 2.55, "PBEsol": 2.14, "LDA": 2.11, "HSE06": 3.69, "dielectric-dependent hybrid": 3.5}, {"member": "+0.5%", "r²SCAN+rVV10": 2.56, "PBEsol": 2.15, "LDA": 2.12, "HSE06": 3.7, "dielectric-dependent hybrid": 3.51}, {"member": "+1%", "r²SCAN+rVV10": 2.57, "PBEsol": 2.16, "LDA": 2.14, "HSE06": 3.71, "dielectric-dependent hybrid": 3.52}, {"member": "+2%", "r²SCAN+rVV10": 2.59, "PBEsol": 2.19, "LDA": 2.17, "HSE06": 3.73, "dielectric-dependent hybrid": 3.54, "G₀W₀": 3.94}, {"member": "+3%", "r²SCAN+rVV10": 2.63, "PBEsol": 2.23, "LDA": 2.21, "HSE06": 3.75, "dielectric-dependent hybrid": 3.57, "G₀W₀": 3.97}], "agreement": {"margin": 0.02, "all methods": {"on_each_member's_sign": {"agree": 9, "disagree": 0}, "on_each_pair's_order": {"agree": 20, "disagree": 0, "too_close_to_tell": 16}}, "PBEsol against r²SCAN+rVV10": {"on_each_member's_sign": {"agree": 9, "disagree": 0}, "on_each_pair's_order": {"agree": 25, "disagree": 0, "too_close_to_tell": 11}, "mean_difference": -0.408, "mean_absolute_difference_as_percent_of_the_mean_size": 16.0, "mean_absolute_difference_in_changes_between_members_as_percent_of_their_mean_size": 8.5}, "LDA against r²SCAN+rVV10": {"on_each_member's_sign": {"agree": 9, "disagree": 0}, "on_each_pair's_order": {"agree": 25, "disagree": 0, "too_close_to_tell": 11}, "mean_difference": -0.438, "mean_absolute_difference_as_percent_of_the_mean_size": 17.1, "mean_absolute_difference_in_changes_between_members_as_percent_of_their_mean_size": 30.5}, "HSE06 against r²SCAN+rVV10": {"on_each_member's_sign": {"agree": 9, "disagree": 0}, "on_each_pair's_order": {"agree": 20, "disagree": 0, "too_close_to_tell": 16}, "mean_difference": 1.14, "mean_absolute_difference_as_percent_of_the_mean_size": 44.7, "mean_absolute_difference_in_changes_between_members_as_percent_of_their_mean_size": 26.8}, "dielectric-dependent hybrid against r²SCAN+rVV10": {"on_each_member's_sign": {"agree": 9, "disagree": 0}, "on_each_pair's_order": {"agree": 21, "disagree": 0, "too_close_to_tell": 15}, "mean_difference": 0.953, "mean_absolute_difference_as_percent_of_the_mean_size": 37.3, "mean_absolute_difference_in_changes_between_members_as_percent_of_their_mean_size": 22.0}, "G₀W₀ against r²SCAN+rVV10": {"on_each_member's_sign": {"agree": 2, "disagree": 0}, "on_each_pair's_order": {"agree": 1, "disagree": 0}, "mean_difference": 1.35, "mean_absolute_difference_as_percent_of_the_mean_size": 51.5, "mean_absolute_difference_in_changes_between_members_as_percent_of_their_mean_size": 25.0}}}]}